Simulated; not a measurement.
{"formula": "Rb3Gd(PO4)2", "space_group": "P-3m1", "property": "Mössbauer parameters", "of": {"nucleus": "155Gd"}, "method": {"name": "r²SCAN", "program": "dft", "known_error": "In our tests its isomer shifts missed 17 measured ones by 0.02 mm/s on average, of a range of 0.7."}, "notes": ["The parameters are for atoms at rest. Velocities are for the γ ray of 86.5 keV. The coupling is eQVzz, for the ground level's tabulated quadrupole moment Q of +1270 mb (Stone, IAEA, INDC(NDS)-0833, 2021).", "The isomer shift is against a source in SmPd₃, from the density at the nucleus by a straight line that is fitted to the measured shifts of 17 sites. Thirteen of those sites are in closely related silicides, and none is in an oxide. In our tests on three metals, Vzz was 0.4 to 1.6 times the measured one.", "Spin–orbit coupling is left out, which can move the gradients at and beside Gd. In our tests it moved some heavy elements' by next to nothing, and Bi's in Bi₂Se₃ by over half.", "The gradients are those of the magnetic state, whose order, uneven filling of the orbitals or slight distortion can give a site a gradient or an asymmetry that the structure's symmetry forbids.", "The remaining notes are on the crystal's structure and ground state.", "The gap in r²SCAN is typically 20 to 30% too narrow, by our tests.", "r²SCAN can choose the wrong magnetic order, or give one to a crystal that really has none."], "caution": "The crystal's structure or ground state is in some doubt; see the notes after the results.", "structure": {"cell": {"a": 5.752, "c": 8.078}, "sites": [["Rb", "1a", 0, 0, 0], ["Rb", "2d", "1/3", "2/3", 0.2536], ["Gd", "1b", 0, 0, 0.5], ["P", "2d", "1/3", "2/3", 0.7309], ["O", "2d", "1/3", "2/3", 0.9181], ["O", "6i", 0.1871, 0.8129, 0.6635]], "relaxed_in": "r²SCAN", "starting_structure": "a calculated one, made by putting other elements into a structure from the Materials Project or the Crystallography Open Database and relaxing it with the learned potential PET-OMat"}, "values": {"sites": {"Gd": {"isomer_shift_mm_per_s": 0.56, "quadrupole_coupling_mm_per_s": 2.04, "Vzz_1e21_V_per_m2": 4.64, "asymmetry": 0, "Vzz_axis": "along c"}}}, "ground_state": {"method": "r²SCAN", "program": "dft", "energy_above_hull_meV_per_atom": 0, "magnetic_order": "ferromagnetic", "kind_of_order_is_decided_in_this_method": false}, "notes_on_the_results": {"notes": ["No hyperfine field is given, since in our tests at Eu and Gd its contact part was 3 to 8 times the whole measured field.", "The remaining notes are on the crystal's structure and ground state.", "The magnetic order is undecided, since the lowest states are too close to rank with confidence."]}, "run_times": {"this_property": ["r²SCAN single point with electric field gradients (14 atoms, 288 k-points, spin-polarised): 17 s on 16 vCPUs (AMD EPYC)."]}}